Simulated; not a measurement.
{"formula": "WRu7", "space_group": "P-6m2", "property": "pair of antisites", "of": {"defect": "Ru and W on each other's sites", "charge": 0}, "method": {"name": "r²SCAN supercell, relaxed in a fixed cell", "program": "dft", "known_error": "It wasn't checked against measurement; in seven tests a larger cell changed it by up to 0.34 eV, and may change it by more where the two atoms aren't neighbours or leave their sites."}, "notes": ["Two nearby atoms of unlike elements, from among Ru and W, were exchanged in a supercell of 48 atoms that repeats every 9.4 Å, and all atoms were relaxed in the fixed cell.", "An element's sites are numbered in the order in which the structure lists them.", "The values leave out spin–orbit coupling."], "values": {"energy_to_exchange_two_nearby_atoms_eV": 0.14}, "structure": {"cell": {"a": 5.44, "c": 4.299}, "sites": [["W", "1a", 0, 0, 0], ["Ru", "1d", "1/3", "2/3", 0.5], ["Ru", "3j", 0.4966, 0.5034, 0], ["Ru", "3k", 0.8309, 0.1691, 0.5]], "relaxed_in": "r²SCAN", "starting_structure": "an ordered model of a disordered alloy, made by putting other elements into a structure from the Materials Project or the Crystallography Open Database and relaxing it with the learned potential PET-OMat"}, "ground_state": {"method": "r²SCAN", "program": "dft", "energy_above_hull_meV_per_atom": 0, "magnetic_order": "none"}, "notes_on_the_results": {"notes": ["The cheapest pair is Ru1–W (3.81 Å), whose exchange takes 0.14 eV.", "The mean distance to the atoms that were nearest to each site goes from 2.68 to 2.69 Å with W on Ru1's site (12 Ru) and from 2.70 to 2.68 Å with Ru on W's site (12 Ru).", "A learned potential (PET-OMat) gave DFT its first guesses, and found no other low minimum by pushing the atoms around this pair, leaving aside any in which it goes back. Also relaxed: Ru3–W (2.68 Å), 0.25 eV higher; Ru2–W (2.72 Å), 0.28 eV higher. That comparison is only on the relaxation's coarser k-points."]}, "run_times": {"this_property": ["The learned potential PET-OMat, relaxations of a supercell with an antisite pair (48 atoms, 3 defect positions): 32 s on 16 vCPUs (AMD EPYC).", "r²SCAN relaxation in a fixed cell, 3 runs (48 atoms, 3×3×3 k-mesh, 4 steps): 50 s to 1.8 min each on 16 vCPUs, summing to 3.9 min.", "r²SCAN relaxation in a fixed cell (48 atoms, 3×3×3 k-mesh, 4 steps): 4 s on one H100 GPU.", "r²SCAN single point, 4 runs (48 atoms, 3×3×3 k-mesh, spin-polarised): 5 s each on one H100 GPU, summing to 21 s.", "r²SCAN single point, 4 runs: from 6 s (8 atoms, 162 k-points) to 4.8 min (48 atoms, 3×3×3 k-mesh, spin-polarised) on 4 vCPUs, summing to 9.2 min.", "r²SCAN single point (48 atoms, 6×6×6 k-mesh): 3.7 min on 16 vCPUs (AMD EPYC).", "Together these used 2.8 vCPU-hours and 25 s of an H100.", "Its runs, timed or not, include those on the perfect crystal."]}}